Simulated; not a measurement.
{"material": "HfO2 with Mg on 6.25% of the cation sites and Nb on 12.5% of the cation sites, stress-free", "series": ["Fluorite oxides with 2 Mg on cation sites and 4 Nb on cation sites, in a cell of 32 formula units, stress-free: the host changes", "HfO2 with n Mg on cation sites and 2n Nb on cation sites, in a cell of 32 formula units, stress-free: the number n changes", "HfO2 with 2 X on cation sites and 4 Nb on cation sites, in a cell of 32 formula units, stress-free: the element X changes"], "method": "Plane-wave PAW DFT in our DFT code, with static nuclei, in a neutral periodic cell of 32 formula units, Hf26Nb4Mg2O64. Structures were searched with the learned potential PET-MAD, which also proposed the steps, and relaxed on r²SCAN+rVV10's forces at the k-point (¼, ¼, ¼). Values in r²SCAN, PBEsol and LDA are each relaxed again in that functional, on its own lattice, and HSE06's are single points on the r²SCAN+rVV10 structures. Energies, gaps and charges are taken on four k-points that include Γ, after a search for lower electronic states, which also tries spin in the main method, and in the others if the gap is narrow. A gap is between the last filled and the first empty level there, a defect's included. The smooth cutoff is centred at 570 eV, or 510 eV in HSE06. The cell's edges are free and its angles held, but for the monoclinic phase's own. The polar phase's long axis is a, its polar and spacer layers alternate along b, and its polar axis is c. Space groups are those of the pure oxides. Each phase was tested for a plateau by relaxing its atoms further, towards 0.001 eV/Å, and then its cell if they moved, and any fall of over 0.5 meV per formula unit was kept. The cations are in one fixed quasi-random arrangement. Coordinations are Hoppe's effective ones, with their weighted bond lengths. The search for the tetragonal phase leans against forms in which Hf and Zr lose their eighth bond, and of two searches for a sevenfold phase, one that keeps it whole is preferred to one that half collapses. Two cells' levels are lined up by the mean electrostatic potential at their O atoms. There is no vibrational, surface or interface energy.", "known_errors": ["The checks against measurements give mean differences, for r²SCAN+rVV10 unless another method is named. Our marks were set beforehand. A value's is in brackets, and changes between compositions or stresses have to be within 50% of their size, with 80% going the right way.", "The polar phase's lattice constants, against measured ones of HfO2 with Ce, Y or Zr and of ZrO2: 0.6% off on 16 values (mark 1%). This met our marks.", "The HSE06 gap, against a film of Hf0.5Zr0.5O2: 6% too high on 1 value (mark 10%). This met our marks.", "The tetragonal phase's energy over the monoclinic's at 0 K, against the heats of that change in hot HfO2 and ZrO2: 28% too high on 2 values (mark 30%); the change is 98% off. This missed our marks.", "Whether the dopants with which one lab found a high remanent polarisation (Y, La, Sr, Ba, Nd, Sm and Er) favour polar over monoclinic HfO2, at 6.25%, more than those with a low one (Al, Ga, In, Mg, Co and Ni): 42 of 42 pairs go the right way. This met our marks. The order within either group wasn't tested.", "Which way HfO2's phases move with more Y, Sr, Ba, Mg or Ce, against experiment: 5 of 6 go the right way. This met our marks. The wrong one is Mg's.", "Other dopants weren't checked, nor the effects of vacancies or strain.", "VASP's r²SCAN+rVV10 differs by 6% on 23 energies (of 36 meV per formula unit on average).", "In undoped crystals, on 33 energies (of 47 meV per formula unit on average), the differences from the RPA are 6% for r²SCAN+rVV10, 33% for r²SCAN, 13% for PBEsol, 35% for LDA and 50% for HSE06.", "A doped cell's stress-free phases are searched twice, the second time harder. So a lower form may remain.", "Another quasi-random arrangement of the dopants changed 84 energies between phases by 24% on average, and 28 meV per formula unit at most."], "doubts": ["Some of these results are doubtful; see the notes after them."], "energy_over_the_polar_phase_meV_per_formula_unit": {"monoclinic (P2₁/c)": {"r²SCAN+rVV10": -57.7, "r²SCAN": -73.2, "PBEsol": -72.5, "LDA": -62.2, "HSE06": -81.8, "methods_agree_on_the_sign": "yes"}, "antipolar orthorhombic (Pbca)": {"r²SCAN+rVV10": -13.0, "r²SCAN": -8.4, "PBEsol": -10.8, "LDA": -13.2, "HSE06": -5.5, "methods_agree_on_the_sign": "yes"}, "tetragonal (P4₂/nmc)": {"r²SCAN+rVV10": 53.5, "r²SCAN": 51.6, "PBEsol": 49.4, "LDA": 46.9, "HSE06": 46.2, "methods_agree_on_the_sign": "yes"}, "non-polar orthorhombic (Pbcn)": {"r²SCAN+rVV10": 46.4, "r²SCAN": 5.0, "PBEsol": 45.2, "LDA": 100.1, "HSE06": -17.7, "methods_agree_on_the_sign": "no"}}, "lowest_of_these": {"r²SCAN+rVV10": "monoclinic", "r²SCAN": "monoclinic", "PBEsol": "monoclinic", "LDA": "monoclinic", "HSE06": "monoclinic"}, "r²SCAN+rVV10_over_the_polar_phase_in_two_other_quasi_random_arrangements_searched_once_meV_per_formula_unit": [{"monoclinic": -54.7, "antipolar": -16.7, "tetragonal": 49.7, "Pbcn": 39.6}, {"monoclinic": -36.9, "antipolar": -16.8, "tetragonal": 55.9, "Pbcn": 36.2}], "changes": {"from": "HfO2, stress-free", "the monoclinic (P2₁/c) phase's energy over the polar phase's, in meV per formula unit": {"r²SCAN+rVV10": -13.5, "r²SCAN": -11.5, "PBEsol": -11.7, "LDA": -12.6, "HSE06": -12.5, "methods_agree_on_the_sign": "yes"}, "the antipolar orthorhombic (Pbca) phase's energy over the polar phase's, in meV per formula unit": {"r²SCAN+rVV10": 6.8, "r²SCAN": 7.6, "PBEsol": 5.9, "LDA": 5.4, "HSE06": 7.9, "methods_agree_on_the_sign": "yes"}, "the tetragonal (P4₂/nmc) phase's energy over the polar phase's, in meV per formula unit": {"r²SCAN+rVV10": -27.8, "r²SCAN": -31.1, "PBEsol": -25.9, "LDA": -21.4, "HSE06": -31.0, "methods_agree_on_the_sign": "yes"}, "the non-polar orthorhombic (Pbcn) phase's energy over the polar phase's, in meV per formula unit": {"r²SCAN+rVV10": -19.5, "r²SCAN": -15.4, "PBEsol": -17.4, "LDA": -22.9, "HSE06": -13.6, "methods_agree_on_the_sign": "yes"}, "the polar phase's gap, in eV": {"r²SCAN+rVV10": -1.75, "r²SCAN": -1.71, "PBEsol": -1.51, "LDA": -1.52, "HSE06": -1.84, "methods_agree_on_the_sign": "yes"}, "the polar phase's last filled and first empty levels, in eV": {"HSE06": [0.34, -1.51]}}, "phases": {"polar orthorhombic (Pca2₁)": {"search": "PET-MAD relaxed 51 starts, of which 51 kept this phase, and r²SCAN+rVV10 refined 2.", "r²SCAN+rVV10": {"a_b_c_A": [5.22, 4.99, 5.028], "volume_per_cation_site_A3": 32.75, "by_element": {"Nb": {"coordination": 6.4, "bond_A": 2.038, "bader_charge_e": 2.88}, "Hf": {"coordination": 6.7, "bond_A": 2.125, "bader_charge_e": 2.73}, "Mg": {"coordination": 6.2, "bond_A": 2.144, "bader_charge_e": 1.77}, "O": {"coordination": 3.3, "bond_A": 2.112, "bader_charge_e": -1.34}}, "mean_anion_shifts_from_fluorite_A": {"tetragonal_along_a": 0.356, "polar_along_c": 0.278, "antipolar_along_c": 0.291}, "rms_shift_from_the_pure_phase_A": 0.08}, "r²SCAN": {"a_b_c_A": [5.24, 5.003, 5.044]}, "PBEsol": {"a_b_c_A": [5.217, 4.991, 5.027]}, "LDA": {"a_b_c_A": [5.168, 4.951, 4.982]}, "gap_eV": {"r²SCAN+rVV10": 3.23, "r²SCAN": 3.27, "PBEsol": 2.87, "LDA": 2.85, "HSE06": 4.3}}, "monoclinic (P2₁/c)": {"search": "PET-MAD relaxed 51 starts, of which 51 kept this phase, and r²SCAN+rVV10 refined 2.", "r²SCAN+rVV10": {"a_b_c_A": [5.24, 5.063, 5.162], "angles_deg": [90.0, 90.0, 99.2], "volume_per_cation_site_A3": 33.79, "by_element": {"Nb": {"coordination": 6.2, "bond_A": 2.027, "bader_charge_e": 2.87}, "Hf": {"coordination": 6.7, "bond_A": 2.121, "bader_charge_e": 2.72}, "Mg": {"coordination": 6.4, "bond_A": 2.15, "bader_charge_e": 1.78}, "O": {"coordination": 3.4, "bond_A": 2.111, "bader_charge_e": -1.34}}}, "r²SCAN": {"a_b_c_A": [5.275, 5.087, 5.16], "angles_deg": [90.0, 90.0, 99.4]}, "PBEsol": {"a_b_c_A": [5.251, 5.071, 5.154], "angles_deg": [90.0, 90.0, 99.6]}, "LDA": {"a_b_c_A": [5.193, 5.022, 5.12], "angles_deg": [90.0, 90.0, 99.5]}, "gap_eV": {"r²SCAN+rVV10": 3.46, "r²SCAN": 3.44, "PBEsol": 3.03, "LDA": 3.05, "HSE06": 4.54}, "last_filled_and_first_empty_levels'_shifts_from_the_polar_phase_eV": {"HSE06": [-0.2, 0.04]}}, "antipolar orthorhombic (Pbca)": {"search": "PET-MAD relaxed 51 starts, of which 51 kept this phase, and r²SCAN+rVV10 refined 2.", "r²SCAN+rVV10": {"a_b_c_A": [5.199, 4.967, 5.031], "volume_per_cation_site_A3": 32.48, "by_element": {"Nb": {"coordination": 6.5, "bond_A": 2.042, "bader_charge_e": 2.87}, "Hf": {"coordination": 6.8, "bond_A": 2.128, "bader_charge_e": 2.73}, "Mg": {"coordination": 6.4, "bond_A": 2.161, "bader_charge_e": 1.78}, "O": {"coordination": 3.4, "bond_A": 2.115, "bader_charge_e": -1.34}}}, "r²SCAN": {"a_b_c_A": [5.208, 4.982, 5.047]}, "PBEsol": {"a_b_c_A": [5.197, 4.967, 5.03]}, "LDA": {"a_b_c_A": [5.156, 4.925, 4.985]}, "gap_eV": {"r²SCAN+rVV10": 3.02, "r²SCAN": 3.03, "PBEsol": 2.66, "LDA": 2.65, "HSE06": 4.07}, "last_filled_and_first_empty_levels'_shifts_from_the_polar_phase_eV": {"HSE06": [0.11, -0.12]}}, "tetragonal (P4₂/nmc)": {"search": "PET-MAD relaxed 75 starts, of which 38 kept this phase, and r²SCAN+rVV10 refined 11.", "r²SCAN+rVV10": {"a_b_c_A": [5.179, 5.026, 5.047], "volume_per_cation_site_A3": 32.85, "by_element": {"Nb": {"coordination": 5.6, "bond_A": 1.992, "bader_charge_e": 2.87}, "Hf": {"coordination": 6.5, "bond_A": 2.127, "bader_charge_e": 2.73}, "Mg": {"coordination": 4.9, "bond_A": 2.057, "bader_charge_e": 1.77}, "O": {"coordination": 3.1, "bond_A": 2.104, "bader_charge_e": -1.34}}, "rms_shift_from_the_pure_phase_A": 0.24, "share_of_Hf_and_Zr_with_eight_bonds_of_those_that_vacancies_allow": 0.65}, "r²SCAN": {"a_b_c_A": [5.207, 5.037, 5.06]}, "PBEsol": {"a_b_c_A": [5.171, 5.026, 5.048]}, "LDA": {"a_b_c_A": [5.107, 4.986, 5.003]}, "gap_eV": {"r²SCAN+rVV10": 3.34, "r²SCAN": 3.42, "PBEsol": 2.95, "LDA": 2.89, "HSE06": 4.44}, "last_filled_and_first_empty_levels'_shifts_from_the_polar_phase_eV": {"HSE06": [-0.26, -0.11]}}, "non-polar orthorhombic (Pbcn)": {"search": "PET-MAD relaxed 51 starts, of which 51 kept this phase, and r²SCAN+rVV10 refined 6.", "r²SCAN+rVV10": {"a_b_c_A": [5.664, 4.89, 5.165], "volume_per_cation_site_A3": 35.76, "by_element": {"Nb": {"coordination": 5.5, "bond_A": 1.979, "bader_charge_e": 2.9}, "Hf": {"coordination": 5.7, "bond_A": 2.076, "bader_charge_e": 2.73}, "Mg": {"coordination": 5.8, "bond_A": 2.103, "bader_charge_e": 1.77}, "O": {"coordination": 2.8, "bond_A": 2.062, "bader_charge_e": -1.35}}}, "r²SCAN": {"a_b_c_A": [5.724, 4.877, 5.196]}, "PBEsol": {"a_b_c_A": [5.67, 4.891, 5.164]}, "LDA": {"a_b_c_A": [5.565, 4.881, 5.098]}, "gap_eV": {"r²SCAN+rVV10": 3.69, "r²SCAN": 3.43, "PBEsol": 3.32, "LDA": 3.39, "HSE06": 4.78}, "last_filled_and_first_empty_levels'_shifts_from_the_polar_phase_eV": {"HSE06": [-0.43, 0.04]}}}, "r²SCAN+rVV10_structure_of_the_polar_phase": {"cell_A": [[10.441, 0.0, 0.0], [0.0, 9.981, 0.0], [0.0, 0.0, 10.056]], "fractional_positions": {"Nb": "0.0180 0.0086 0.0015; 0.5156 0.5085 0.4956; 0.4804 0.7440 0.7497; 0.7305 0.5042 0.2445", "Hf": "0.0176 0.0070 0.4994; 0.9900 0.2434 0.2503; 0.9811 0.2423 0.7500; 0.0199 0.5072 0.0036; 0.0195 0.5069 0.4953; 0.9865 0.7373 0.2474; 0.9854 0.7377 0.7458; 0.2396 0.0133 0.2488; 0.2342 0.0089 0.7543; 0.2766 0.2517 0.0164; 0.2649 0.2411 0.5011; 0.2313 0.5057 0.7505; 0.2644 0.7365 0.0048; 0.2651 0.7374 0.4939; 0.5151 0.0139 0.0017; 0.5137 0.0155 0.4902; 0.4814 0.2407 0.7466; 0.5130 0.5075 0.0042; 0.4812 0.7414 0.2512; 0.7324 0.0104 0.2484; 0.7338 0.0079 0.7488; 0.7638 0.2409 0.9957; 0.7646 0.2377 0.4956; 0.7329 0.5095 0.7495; 0.7648 0.7446 0.0017; 0.7672 0.7408 0.4977", "Mg": "0.2342 0.4998 0.2594; 0.4812 0.2478 0.2565", "O": "0.1345 0.1448 0.1232; 0.1180 0.1450 0.3753; 0.1330 0.1456 0.6278; 0.1061 0.1342 0.8772; 0.0658 0.4088 0.1778; 0.1830 0.4077 0.4398; 0.0610 0.4124 0.6827; 0.1819 0.4079 0.9267; 0.1242 0.6525 0.1202; 0.1183 0.6465 0.3745; 0.1343 0.6440 0.6238; 0.1159 0.6456 0.8730; 0.0633 0.9165 0.1765; 0.1847 0.9106 0.4316; 0.0675 0.9090 0.6815; 0.1835 0.9135 0.9393; 0.3822 0.0975 0.1247; 0.3680 0.1104 0.3766; 0.3824 0.0985 0.6264; 0.3665 0.1090 0.8752; 0.3270 0.3463 0.1767; 0.4404 0.3478 0.4499; 0.3138 0.3366 0.6839; 0.4383 0.3426 0.9244; 0.3901 0.6153 0.1206; 0.3749 0.5983 0.3800; 0.3909 0.6066 0.6255; 0.3648 0.6056 0.8720; 0.3133 0.8382 0.1844; 0.4316 0.8407 0.4303; 0.3159 0.8321 0.6871; 0.4340 0.8406 0.9207; 0.6420 0.1382 0.1175; 0.6200 0.1487 0.3710; 0.6302 0.1394 0.6221; 0.6173 0.1473 0.8707; 0.5758 0.4161 0.1867; 0.6848 0.4181 0.4311; 0.5647 0.4140 0.6738; 0.6849 0.4152 0.9309; 0.6398 0.6434 0.1278; 0.6170 0.6403 0.3744; 0.6290 0.6479 0.6246; 0.6083 0.6485 0.8735; 0.5675 0.9059 0.1768; 0.6806 0.9086 0.4294; 0.5612 0.9004 0.6833; 0.6845 0.9102 0.9275; 0.8914 0.1094 0.1197; 0.8686 0.1016 0.3724; 0.8814 0.1045 0.6233; 0.8654 0.1010 0.8754; 0.8131 0.3430 0.1870; 0.9318 0.3371 0.4318; 0.8100 0.3364 0.6829; 0.9314 0.3400 0.9301; 0.8767 0.5978 0.1260; 0.8637 0.6022 0.3696; 0.8818 0.6029 0.6222; 0.8641 0.6139 0.8743; 0.8190 0.8403 0.1788; 0.9344 0.8367 0.4319; 0.8156 0.8383 0.6805; 0.9394 0.8491 0.9343"}}, "notes_on_the_results": {"doubts": ["The cell that is listed as tetragonal is so only on average. It has distorted with the cell's own period, and only 65% of the Hf and Zr that could have eight bonds keep them. An undistorted tetragonal phase would lie higher."]}, "run_times": ["one phase's search with PET-MAD, and its r²SCAN+rVV10 relaxations in our DFT code, 20 runs (96 atoms): 122 to 1,387 s each on 8 vCPUs (AMD EPYC, AMD EPYC 9755, Intel Xeon, Intel Xeon 6975P-C).", "tighter r²SCAN+rVV10 relaxations of the phases in our DFT code, 15 runs (96 atoms): 61 to 369 s each on 8 vCPUs (AMD EPYC 9755).", "r²SCAN+rVV10 single points in our DFT code, with a search for lower electronic states and Bader charges (96 atoms): 2,472 s on 8 vCPUs (AMD EPYC 9755).", "the phases, bands and saddle relaxed again in r²SCAN, in our DFT code, with steps from PET-MAD (96 atoms): 2,364 s on 8 vCPUs (AMD EPYC 9755).", "tighter r²SCAN relaxations of the phases in our DFT code (96 atoms): 309 s on 8 vCPUs (AMD EPYC 9755).", "r²SCAN single points in our DFT code, with a search for lower electronic states (96 atoms): 1,079 s on 8 vCPUs (AMD EPYC 9755).", "the phases, bands and saddle relaxed again in PBEsol, in our DFT code, with steps from PET-MAD (96 atoms): 1,475 s on 8 vCPUs (AMD EPYC 9755).", "tighter PBEsol relaxations of the phases in our DFT code (96 atoms): 251 s on 8 vCPUs (AMD EPYC 9755).", "PBEsol single points in our DFT code, with a search for lower electronic states (96 atoms): 241 s on 8 vCPUs (AMD EPYC 9755).", "the phases, bands and saddle relaxed again in LDA, in our DFT code, with steps from PET-MAD (96 atoms): 3,388 s on 8 vCPUs (AMD EPYC 9755).", "tighter LDA relaxations of the phases in our DFT code (96 atoms): 201 s on 8 vCPUs (AMD EPYC 9755).", "LDA single points in our DFT code, with a search for lower electronic states (96 atoms): 235 s on 8 vCPUs (AMD EPYC 9755).", "HSE06 single points in our DFT code, with a search for lower electronic states, 2 runs (96 atoms): 77 to 90 s each on one H100.", "r²SCAN+rVV10 single points in our DFT code, with a search for lower electronic states, 3 runs (96 atoms): 209 to 441 s each on 8 vCPUs (AMD EPYC 9755)."]}